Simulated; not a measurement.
{"material": "amorphous Ti₀.₈Sc₀.₂O₁.₉ on InAs", "family": "amorphous insulators on silicon, germanium and other cubic channels", "design": {"channel": "InAs", "host": "Ti", "guest": "Sc", "share": 0.2, "nitrogen": 0}, "what": "one periodic stack of amorphous Ti₀.₈Sc₀.₂O₁.₉ and InAs(001), with two interfaces", "formula": "In48Sc10Ti40As40O107", "method": "A stack is periodic, with two abrupt interfaces on InAs(001), and has no native oxide, interlayer, hydrogen or fixed charge. Both of the channel's faces end in In. The insulator has just enough extra anions to take the electrons of the faces' cut bonds. The insulator was melted and quenched between the faces by the learned potential PET-MAD, with every mass set to 25 u, under restraints that keep the channel whole, its back bonds free of anions, the anions apart and the film unpolarised. Then r²SCAN relaxed it for up to about eight steps at one k-point, with the channel's inner planes held, and lined up the two sides by the potentials at their atoms. The insulator's edges are medians over 6 cells of the glass alone, which PET-MAD quenched and r²SCAN relaxed. They are from PBE0 with 1/ε∞ of exact exchange, in one snapshot of PET-MAD's zero-point and 300 K vibrations. The channel's edges are HSE06's at r²SCAN's lattice, with the valence edge raised as spin–orbit coupling raises r²SCAN's. The code is our DFT code, but for the channel's lattice and spin–orbit shift and the glass's ε∞, which are VASP's.", "check_against_measurements": {"summary": "This method failed its check, against internal photoemission from one group on 12 channels and photoemission from seven groups on silicon. Between channels, a change in the insulator's conduction edge over the channel's valence edge was 0.68 eV off (root mean square), where 0.5 was allowed and predicting no change gives 0.70. A change of insulator was 0.69 eV off for electrons, against 0.64, and 0.87 for holes, against 0.92. Without silica, both were about twice as far off as predicting no change. Against internal photoemission, the conduction edges of insulators other than silica lay 0.5 eV too low on silicon, on average, and 0.5 eV too high on germanium. Barriers for holes were 0.7 eV too high on average, and Al₂O₃'s and HfO₂'s on silicon 0.9 to 2.3 eV too high. Nine of the alloy channels weren't compared, SiGe among them. The channel's gap, which the barrier for electrons subtracts, is unchecked, as are the density, the permittivity and the bonds.", "properties": {}}, "caveats": ["The potential feels no long-range field, and it sets where the ions near the interface end up, and so the interface's dipole. Melting eight pairs again in r²SCAN moved their mean barriers by up to 0.7 eV, and the standard errors leave that out.", "A stack has a gap if r²SCAN gives it over 0.3 eV at its one k-point. The others are averaged in, and the mean is unsound if they are the majority.", "By our own rule, a cell is partly crystallised if its cations' strongest Bragg peak is over half a perfect crystal's. Glassy ones have 0.15 to 0.4 of it, and some lie between.", "The hybrid's gaps of these glasses can miss those of real films by about 2 eV either way. Silica's is 9.9 eV against a measured 8.9 (Afanas'ev and Stesmans, 2000)."], "this_stack": {"electron_barrier_ev": 2.111, "hole_barrier_ev": 2.424, "r2scan_gap_at_one_k_point_ev": 1.176}, "mean_of_all_stacks": {"electron_barrier_ev": 2.13, "hole_barrier_ev": 2.405, "percent_with_a_gap": 100.0}, "partly_crystallised": false, "strongest_bragg_peak_of_the_cations": 0.187, "mean_atom_of_the_channel_faces": {"bonds_to_insulator_anions": 2.562, "bonds_to_insulator_cations": 0.312, "bonds_along_the_face": 0.0, "share_with_under_four_bonds": 0.0}, "largest_force_left_ev_angstrom": 0.125, "quench_ps": 13.8, "structure_from_learned_potential": {"lattice_angstrom": [[12.219, 0.0, 0.0], [0.0, 12.219, 0.0], [0.0, 0.0, 31.753]], "sites_fractional": [["In", 0.9996, 0.9775, 0.4724], ["In", 0.2693, 0.2451, 0.4784], ["In", 0.9644, 0.466, 0.4928], ["In", 0.2472, 0.7473, 0.4653], ["In", 0.5473, 0.0295, 0.4794], ["In", 0.7598, 0.2391, 0.4913], ["In", 0.4579, 0.496, 0.4889], ["In", 0.7861, 0.7732, 0.4858], ["As", 0.1213, 0.3713, 0.4397], ["As", 0.3934, 0.1241, 0.4304], ["As", 0.1298, 0.88, 0.42], ["As", 0.3772, 0.6162, 0.4253], ["As", 0.6258, 0.381, 0.4448], ["As", 0.8724, 0.1212, 0.435], ["As", 0.6328, 0.8688, 0.4362], ["As", 0.8738, 0.6117, 0.4362], ["In", 0.0014, 0.2499, 0.3868], ["In", 0.2624, 0.0104, 0.3817], ["In", 0.9914, 0.7406, 0.3849], ["In", 0.2403, 0.4912, 0.3843], ["In", 0.5116, 0.2622, 0.3864], ["In", 0.7486, 0.9968, 0.3845], ["In", 0.503, 0.7524, 0.3842], ["In", 0.7446, 0.4958, 0.3877], ["As", 0.125, 0.125, 0.3367], ["As", 0.375, 0.375, 0.3367], ["As", 0.125, 0.625, 0.3367], ["As", 0.375, 0.875, 0.3367], ["As", 0.625, 0.125, 0.3367], ["As", 0.875, 0.375, 0.3367], ["As", 0.625, 0.625, 0.3367], ["As", 0.875, 0.875, 0.3367], ["In", 0.0, 0.0, 0.2886], ["In", 0.25, 0.25, 0.2886], ["In", 0.0, 0.5, 0.2886], ["In", 0.25, 0.75, 0.2886], ["In", 0.5, 0.0, 0.2886], ["In", 0.75, 0.25, 0.2886], ["In", 0.5, 0.5, 0.2886], ["In", 0.75, 0.75, 0.2886], ["As", 0.125, 0.375, 0.2405], ["As", 0.375, 0.125, 0.2405], ["As", 0.125, 0.875, 0.2405], ["As", 0.375, 0.625, 0.2405], ["As", 0.625, 0.375, 0.2405], ["As", 0.875, 0.125, 0.2405], ["As", 0.625, 0.875, 0.2405], ["As", 0.875, 0.625, 0.2405], ["In", 0.0, 0.25, 0.1924], ["In", 0.25, 0.0, 0.1924], ["In", 0.0, 0.75, 0.1924], ["In", 0.25, 0.5, 0.1924], ["In", 0.5, 0.25, 0.1924], ["In", 0.75, 0.0, 0.1924], ["In", 0.5, 0.75, 0.1924], ["In", 0.75, 0.5, 0.1924], ["As", 0.125, 0.125, 0.1443], ["As", 0.375, 0.375, 0.1443], ["As", 0.125, 0.625, 0.1443], ["As", 0.375, 0.875, 0.1443], ["As", 0.625, 0.125, 0.1443], ["As", 0.875, 0.375, 0.1443], ["As", 0.625, 0.625, 0.1443], ["As", 0.875, 0.875, 0.1443], ["In", 0.0021, 0.003, 0.0946], ["In", 0.2474, 0.2495, 0.0924], ["In", 0.9946, 0.5067, 0.094], ["In", 0.2416, 0.7533, 0.0966], ["In", 0.4988, 0.0048, 0.0963], ["In", 0.7504, 0.25, 0.0975], ["In", 0.4967, 0.5015, 0.099], ["In", 0.7492, 0.754, 0.0973], ["As", 0.1156, 0.3795, 0.0419], ["As", 0.3881, 0.1315, 0.0443], ["As", 0.124, 0.8764, 0.045], ["As", 0.3629, 0.6154, 0.0517], ["As", 0.6222, 0.3782, 0.0538], ["As", 0.8772, 0.136, 0.0464], ["As", 0.6383, 0.8928, 0.0487], ["As", 0.8537, 0.6242, 0.0472], ["In", 0.947, 0.2986, 0.9964], ["In", 0.2867, 0.9783, 0.0034], ["In", 0.9667, 0.7649, 0.0041], ["In", 0.2719, 0.4769, 0.9972], ["In", 0.5258, 0.262, 0.995], ["In", 0.7475, 0.0283, 0.9947], ["In", 0.4994, 0.7533, 0.0189], ["In", 0.7072, 0.5073, 0.9966], ["O", 0.317, 0.6928, 0.5783], ["O", 0.8406, 0.6311, 0.7818], ["O", 0.895, 0.8997, 0.9719], ["Ti", 0.6021, 0.6593, 0.9268], ["O", 0.0227, 0.0592, 0.9035], ["O", 0.8924, 0.5952, 0.8699], ["O", 0.3732, 0.0041, 0.8497], ["O", 0.9759, 0.8145, 0.8087], ["Ti", 0.7677, 0.2869, 0.725], ["O", 0.9566, 0.756, 0.6705], ["O", 0.6953, 0.9972, 0.6992], ["O", 0.3103, 0.8723, 0.5008], ["O", 0.6533, 0.0172, 0.5921], ["O", 0.7726, 0.9221, 0.5221], ["Ti", 0.402, 0.9399, 0.7195], ["O", 0.4726, 0.0494, 0.6254], ["Sc", 0.851, 0.7364, 0.8336], ["Ti", 0.5997, 0.4538, 0.598], ["O", 0.6891, 0.7343, 0.8157], ["Sc", 0.7439, 0.2043, 0.9162], ["O", 0.1615, 0.2659, 0.917], ["O", 0.1657, 0.9572, 0.8272], ["Ti", 0.0166, 0.5197, 0.8556], ["Ti", 0.6421, 0.8574, 0.708], ["Ti", 0.9655, 0.2294, 0.5634], ["O", 0.8509, 0.3295, 0.6832], ["O", 0.8328, 0.8652, 0.8805], ["O", 0.6941, 0.836, 0.6455], ["Ti", 0.1995, 0.1479, 0.5833], ["O", 0.8328, 0.6163, 0.6289], ["O", 0.3798, 0.343, 0.512], ["O", 0.9048, 0.9415, 0.703], ["O", 0.3555, 0.1949, 0.5849], ["O", 0.9794, 0.4128, 0.8938], ["Ti", 0.308, 0.3142, 0.9243], ["Ti", 0.9193, 0.9402, 0.917], ["O", 0.3696, 0.0746, 0.7029], ["Ti", 0.8059, 0.0025, 0.7371], ["O", 0.0659, 0.5117, 0.5478], ["O", 0.6301, 0.1469, 0.5169], ["Ti", 0.8946, 0.4944, 0.7611], ["O", 0.4374, 0.6979, 0.9215], ["Ti", 0.6767, 0.9308, 0.8937], ["O", 0.211, 0.6768, 0.663], ["O", 0.2708, 0.4806, 0.9327], ["O", 0.9433, 0.5269, 0.7092], ["O", 0.0497, 0.8491, 0.9074], ["O", 0.872, 0.7082, 0.5478], ["O", 0.8578, 0.4325, 0.9724], ["O", 0.4532, 0.7993, 0.8175], ["O", 0.0856, 0.7872, 0.5878], ["Ti", 0.7856, 0.5861, 0.5691], ["O", 0.6385, 0.6132, 0.5754], ["O", 0.5527, 0.5481, 0.8908], ["O", 0.7668, 0.1835, 0.8479], ["Ti", 0.318, 0.8915, 0.8237], ["O", 0.2281, 0.7219, 0.9512], ["O", 0.1315, 0.2791, 0.566], ["O", 0.2945, 0.549, 0.5097], ["O", 0.0937, 0.9536, 0.7423], ["Ti", 0.0265, 0.2244, 0.8979], ["O", 0.1329, 0.6939, 0.5135], ["O", 0.1255, 0.609, 0.8748], ["O", 0.7776, 0.0299, 0.9251], ["Ti", 0.0377, 0.9403, 0.7947], ["Ti", 0.692, 0.6481, 0.7643], ["O", 0.5868, 0.638, 0.984], ["O", 0.8691, 0.3439, 0.7699], ["O", 0.6601, 0.2821, 0.7745], ["Ti", 0.22, 0.5951, 0.5504], ["Ti", 0.7887, 0.0003, 0.5675], ["O", 0.2163, 0.1451, 0.6401], ["O", 0.4692, 0.5064, 0.566], ["O", 0.6399, 0.7999, 0.916], ["Sc", 0.0547, 0.6278, 0.6798], ["O", 0.5737, 0.7459, 0.7486], ["Ti", 0.5158, 0.3598, 0.6861], ["Ti", 0.3104, 0.9851, 0.5336], ["O", 0.0086, 0.2274, 0.8432], ["O", 0.5644, 0.5734, 0.7901], ["O", 0.925, 0.2993, 0.5136], ["Ti", 0.5957, 0.8586, 0.7964], ["Ti", 0.4828, 0.6704, 0.5643], ["Sc", 0.3784, 0.5554, 0.8905], ["O", 0.6369, 0.2845, 0.6921], ["O", 0.4548, 0.0275, 0.5356], ["O", 0.5178, 0.1437, 0.8247], ["O", 0.9217, 0.0348, 0.7929], ["O", 0.0387, 0.9277, 0.5349], ["O", 0.0481, 0.0988, 0.5853], ["Ti", 0.3356, 0.8076, 0.9315], ["Ti", 0.3636, 0.1417, 0.6505], ["Ti", 0.4358, 0.6596, 0.7903], ["O", 0.3719, 0.1807, 0.9095], ["Ti", 0.2553, 0.7449, 0.7146], ["O", 0.7494, 0.4455, 0.6023], ["O", 0.642, 0.9456, 0.8392], ["Sc", 0.2361, 0.8058, 0.6207], ["Ti", 0.097, 0.4234, 0.5914], ["Ti", 0.0385, 0.8789, 0.6982], ["Ti", 0.6296, 0.2343, 0.8292], ["Ti", 0.8103, 0.7404, 0.6583], ["O", 0.3084, 0.8539, 0.6798], ["Sc", 0.3787, 0.3607, 0.5731], ["O", 0.8936, 0.9332, 0.6023], ["O", 0.9527, 0.8119, 0.4806], ["O", 0.5837, 0.3834, 0.8339], ["O", 0.9093, 0.2292, 0.9365], ["O", 0.228, 0.1111, 0.5207], ["Ti", 0.5695, 0.3946, 0.898], ["Ti", 0.0397, 0.9449, 0.5952], ["Ti", 0.842, 0.4769, 0.9151], ["O", 0.7194, 0.4888, 0.7495], ["Ti", 0.563, 0.9158, 0.6233], ["O", 0.105, 0.9202, 0.6493], ["Ti", 0.4706, 0.1045, 0.8784], ["O", 0.4962, 0.6761, 0.5116], ["O", 0.4051, 0.2808, 0.6623], ["O", 0.5874, 0.232, 0.8913], ["O", 0.8166, 0.5025, 0.5258], ["O", 0.243, 0.4638, 0.5891], ["Ti", 0.1062, 0.7072, 0.9176], ["O", 0.5107, 0.8807, 0.6786], ["O", 0.5258, 0.9446, 0.7546], ["O", 0.416, 0.3871, 0.8908], ["O", 0.3625, 0.5946, 0.8305], ["O", 0.8429, 0.14, 0.558], ["O", 0.4, 0.8547, 0.9835], ["O", 0.9541, 0.3378, 0.601], ["O", 0.0115, 0.6607, 0.9545], ["O", 0.7308, 0.8885, 0.7626], ["O", 0.3565, 0.3205, 0.9791], ["O", 0.4852, 0.4048, 0.7398], ["O", 0.2608, 0.958, 0.9396], ["Sc", 0.5335, 0.1414, 0.5727], ["O", 0.8135, 0.1537, 0.7426], ["O", 0.5835, 0.3954, 0.9552], ["O", 0.2729, 0.8227, 0.8755], ["Sc", 0.1622, 0.9658, 0.8912], ["O", 0.3106, 0.8756, 0.7614], ["O", 0.6663, 0.1735, 0.9736], ["Sc", 0.8828, 0.4471, 0.6455], ["O", 0.7409, 0.5859, 0.9337], ["O", 0.5467, 0.3134, 0.5854], ["Ti", 0.0126, 0.7704, 0.5336], ["O", 0.7445, 0.3794, 0.8977], ["O", 0.0086, 0.4965, 0.7995], ["O", 0.7437, 0.7156, 0.7083], ["O", 0.1079, 0.7448, 0.726], ["Sc", 0.8867, 0.1956, 0.8039], ["O", 0.0462, 0.5013, 0.6368], ["O", 0.3443, 0.6544, 0.7446], ["O", 0.5491, 0.475, 0.6503], ["O", 0.5546, 0.0124, 0.9101], ["O", 0.2414, 0.9664, 0.5847], ["Ti", 0.5948, 0.4249, 0.777], ["O", 0.507, 0.8126, 0.5908]]}, "structure_after_r2scan": {"lattice_angstrom": [[12.219, 0.0, 0.0], [0.0, 12.219, 0.0], [0.0, 0.0, 31.753]], "sites_fractional": [["In", 0.0039, 0.9745, 0.4722], ["In", 0.2652, 0.242, 0.4788], ["In", 0.9614, 0.467, 0.4927], ["In", 0.2494, 0.7371, 0.467], ["In", 0.543, 0.0273, 0.4791], ["In", 0.7611, 0.2312, 0.493], ["In", 0.4541, 0.4921, 0.4904], ["In", 0.7828, 0.7719, 0.4865], ["As", 0.1202, 0.3718, 0.4402], ["As", 0.3918, 0.1242, 0.4303], ["As", 0.1344, 0.8735, 0.4212], ["As", 0.3809, 0.6111, 0.4254], ["As", 0.6271, 0.3777, 0.4466], ["As", 0.8747, 0.1184, 0.4357], ["As", 0.6314, 0.8676, 0.4362], ["As", 0.8722, 0.6122, 0.4364], ["In", 0.0012, 0.2498, 0.3873], ["In", 0.2611, 0.0085, 0.3823], ["In", 0.9915, 0.7405, 0.3858], ["In", 0.2397, 0.4901, 0.3847], ["In", 0.5122, 0.2626, 0.3875], ["In", 0.7485, 0.9962, 0.3853], ["In", 0.5027, 0.752, 0.3844], ["In", 0.7429, 0.4942, 0.3887], ["As", 0.125, 0.125, 0.3367], ["As", 0.375, 0.375, 0.3367], ["As", 0.125, 0.625, 0.3367], ["As", 0.375, 0.875, 0.3367], ["As", 0.625, 0.125, 0.3367], ["As", 0.875, 0.375, 0.3367], ["As", 0.625, 0.625, 0.3367], ["As", 0.875, 0.875, 0.3367], ["In", 0.0, 0.0, 0.2886], ["In", 0.25, 0.25, 0.2886], ["In", 0.0, 0.5, 0.2886], ["In", 0.25, 0.75, 0.2886], ["In", 0.5, 0.0, 0.2886], ["In", 0.75, 0.25, 0.2886], ["In", 0.5, 0.5, 0.2886], ["In", 0.75, 0.75, 0.2886], ["As", 0.125, 0.375, 0.2405], ["As", 0.375, 0.125, 0.2405], ["As", 0.125, 0.875, 0.2405], ["As", 0.375, 0.625, 0.2405], ["As", 0.625, 0.375, 0.2405], ["As", 0.875, 0.125, 0.2405], ["As", 0.625, 0.875, 0.2405], ["As", 0.875, 0.625, 0.2405], ["In", 0.0, 0.25, 0.1924], ["In", 0.25, 0.0, 0.1924], ["In", 0.0, 0.75, 0.1924], ["In", 0.25, 0.5, 0.1924], ["In", 0.5, 0.25, 0.1924], ["In", 0.75, 0.0, 0.1924], ["In", 0.5, 0.75, 0.1924], ["In", 0.75, 0.5, 0.1924], ["As", 0.125, 0.125, 0.1443], ["As", 0.375, 0.375, 0.1443], ["As", 0.125, 0.625, 0.1443], ["As", 0.375, 0.875, 0.1443], ["As", 0.625, 0.125, 0.1443], ["As", 0.875, 0.375, 0.1443], ["As", 0.625, 0.625, 0.1443], ["As", 0.875, 0.875, 0.1443], ["In", 0.0019, 0.0021, 0.0944], ["In", 0.2461, 0.251, 0.0921], ["In", 0.9933, 0.5077, 0.0935], ["In", 0.24, 0.7546, 0.096], ["In", 0.4975, 0.0062, 0.0956], ["In", 0.7511, 0.2492, 0.097], ["In", 0.4958, 0.5023, 0.0986], ["In", 0.7491, 0.7541, 0.0965], ["As", 0.1128, 0.3798, 0.0409], ["As", 0.3868, 0.1342, 0.0434], ["As", 0.1217, 0.8764, 0.0436], ["As", 0.3618, 0.6164, 0.0508], ["As", 0.6212, 0.3773, 0.0537], ["As", 0.878, 0.1361, 0.0453], ["As", 0.6378, 0.8945, 0.0476], ["As", 0.8511, 0.6227, 0.0457], ["In", 0.9434, 0.3, 0.995], ["In", 0.2846, 0.9799, 0.0028], ["In", 0.9634, 0.7657, 0.0028], ["In", 0.2676, 0.48, 0.9963], ["In", 0.5234, 0.2646, 0.994], ["In", 0.7445, 0.0322, 0.9937], ["In", 0.4978, 0.7554, 0.0183], ["In", 0.7005, 0.5065, 0.9953], ["O", 0.3119, 0.6918, 0.5785], ["O", 0.8321, 0.6303, 0.7824], ["O", 0.894, 0.9022, 0.9706], ["Ti", 0.5962, 0.6608, 0.9259], ["O", 0.019, 0.062, 0.9026], ["O", 0.8867, 0.597, 0.8686], ["O", 0.3672, 0.0044, 0.8504], ["O", 0.9706, 0.8132, 0.8071], ["Ti", 0.7587, 0.2857, 0.7247], ["O", 0.9536, 0.7507, 0.6694], ["O", 0.6898, 0.9965, 0.7002], ["O", 0.3075, 0.8681, 0.5011], ["O", 0.6493, 0.017, 0.5921], ["O", 0.7663, 0.9216, 0.522], ["Ti", 0.397, 0.9394, 0.7198], ["O", 0.468, 0.0484, 0.6253], ["Sc", 0.8442, 0.7392, 0.8336], ["Ti", 0.5949, 0.4509, 0.5968], ["O", 0.6813, 0.7353, 0.8164], ["Sc", 0.7401, 0.2067, 0.915], ["O", 0.1571, 0.2673, 0.9156], ["O", 0.1601, 0.958, 0.8267], ["Ti", 0.0102, 0.5221, 0.8549], ["Ti", 0.6373, 0.8571, 0.7093], ["Ti", 0.9644, 0.2296, 0.5624], ["O", 0.841, 0.3287, 0.6825], ["O", 0.8284, 0.8681, 0.8793], ["O", 0.6905, 0.8355, 0.6466], ["Ti", 0.1958, 0.1448, 0.5828], ["O", 0.8247, 0.6149, 0.6292], ["O", 0.3729, 0.342, 0.5124], ["O", 0.8958, 0.9339, 0.7029], ["O", 0.3512, 0.1915, 0.5838], ["O", 0.9742, 0.4138, 0.8923], ["Ti", 0.304, 0.3171, 0.9243], ["Ti", 0.9165, 0.943, 0.9163], ["O", 0.3661, 0.0749, 0.7031], ["Ti", 0.8019, 0.0005, 0.738], ["O", 0.0616, 0.5094, 0.5482], ["O", 0.6251, 0.1445, 0.5165], ["Ti", 0.8868, 0.4943, 0.7615], ["O", 0.4318, 0.6985, 0.9207], ["Ti", 0.6738, 0.9324, 0.8938], ["O", 0.2059, 0.6771, 0.6632], ["O", 0.2643, 0.4814, 0.9314], ["O", 0.935, 0.5256, 0.7092], ["O", 0.0462, 0.8528, 0.9055], ["O", 0.8673, 0.7059, 0.5474], ["O", 0.8525, 0.4323, 0.9709], ["O", 0.4477, 0.7999, 0.8177], ["O", 0.0807, 0.7858, 0.5875], ["Ti", 0.7807, 0.5833, 0.5688], ["O", 0.634, 0.6106, 0.5736], ["O", 0.5473, 0.5496, 0.8895], ["O", 0.7597, 0.1847, 0.8463], ["Ti", 0.3117, 0.8921, 0.8245], ["O", 0.2216, 0.722, 0.9507], ["O", 0.1287, 0.2778, 0.5661], ["O", 0.2889, 0.5518, 0.509], ["O", 0.0873, 0.951, 0.742], ["Ti", 0.0217, 0.2284, 0.8967], ["O", 0.1274, 0.6901, 0.5134], ["O", 0.1193, 0.6125, 0.8732], ["O", 0.7745, 0.0326, 0.924], ["Ti", 0.032, 0.94, 0.7946], ["Ti", 0.6841, 0.6481, 0.7654], ["O", 0.582, 0.6388, 0.9826], ["O", 0.8592, 0.3439, 0.7693], ["O", 0.6499, 0.2818, 0.7733], ["Ti", 0.2156, 0.5929, 0.551], ["Ti", 0.7837, 0.0025, 0.5665], ["O", 0.2131, 0.1406, 0.6395], ["O", 0.4656, 0.5036, 0.5637], ["O", 0.636, 0.8016, 0.9157], ["Sc", 0.0513, 0.6243, 0.6812], ["O", 0.5681, 0.7467, 0.7493], ["Ti", 0.5081, 0.3604, 0.6851], ["Ti", 0.3067, 0.9811, 0.5336], ["O", 0.0033, 0.2273, 0.8419], ["O", 0.5559, 0.574, 0.7901], ["O", 0.9306, 0.2985, 0.5125], ["Ti", 0.5891, 0.8601, 0.7975], ["Ti", 0.4776, 0.6707, 0.5646], ["Sc", 0.3736, 0.556, 0.8903], ["O", 0.6279, 0.2835, 0.691], ["O", 0.4509, 0.0239, 0.5352], ["O", 0.5106, 0.1432, 0.8248], ["O", 0.9144, 0.0336, 0.7916], ["O", 0.0396, 0.9249, 0.5349], ["O", 0.0436, 0.0976, 0.5839], ["Ti", 0.3298, 0.8082, 0.9317], ["Ti", 0.3598, 0.1401, 0.6506], ["Ti", 0.4284, 0.6606, 0.7906], ["O", 0.3678, 0.1823, 0.9099], ["Ti", 0.2503, 0.7454, 0.7149], ["O", 0.7448, 0.4436, 0.6014], ["O", 0.6369, 0.9482, 0.8395], ["Sc", 0.2314, 0.8048, 0.6213], ["Ti", 0.0925, 0.4221, 0.5919], ["Ti", 0.0312, 0.8746, 0.6982], ["Ti", 0.6217, 0.2349, 0.8285], ["Ti", 0.8051, 0.7377, 0.6596], ["O", 0.304, 0.854, 0.6798], ["Sc", 0.3744, 0.3579, 0.574], ["O", 0.8883, 0.9356, 0.6008], ["O", 0.9483, 0.8128, 0.4814], ["O", 0.5775, 0.3842, 0.833], ["O", 0.9046, 0.2312, 0.9351], ["O", 0.2233, 0.1069, 0.5202], ["Ti", 0.5656, 0.3967, 0.8973], ["Ti", 0.0348, 0.9435, 0.5948], ["Ti", 0.8365, 0.4783, 0.9147], ["O", 0.7103, 0.4895, 0.7492], ["Ti", 0.5607, 0.915, 0.624], ["O", 0.0977, 0.9166, 0.6493], ["Ti", 0.4664, 0.1057, 0.8793], ["O", 0.489, 0.6808, 0.5123], ["O", 0.3979, 0.2823, 0.66], ["O", 0.5823, 0.234, 0.8906], ["O", 0.813, 0.5, 0.5253], ["O", 0.2392, 0.4625, 0.589], ["Ti", 0.1007, 0.7103, 0.9162], ["O", 0.5068, 0.8809, 0.6792], ["O", 0.5211, 0.9443, 0.755], ["O", 0.412, 0.388, 0.8904], ["O", 0.354, 0.5952, 0.8302], ["O", 0.8382, 0.1418, 0.554], ["O", 0.3964, 0.8551, 0.9829], ["O", 0.9496, 0.3375, 0.6003], ["O", 0.0026, 0.6639, 0.9518], ["O", 0.726, 0.8883, 0.7638], ["O", 0.3538, 0.3251, 0.9785], ["O", 0.4774, 0.4071, 0.7383], ["O", 0.2582, 0.9584, 0.939], ["Sc", 0.529, 0.1382, 0.5723], ["O", 0.8078, 0.1532, 0.7416], ["O", 0.5794, 0.3983, 0.9544], ["O", 0.2671, 0.8232, 0.8754], ["Sc", 0.1588, 0.971, 0.8908], ["O", 0.3051, 0.8748, 0.7613], ["O", 0.6646, 0.1775, 0.9722], ["Sc", 0.8771, 0.4458, 0.6453], ["O", 0.7353, 0.5865, 0.932], ["O", 0.5422, 0.311, 0.5843], ["Ti", 0.0087, 0.7677, 0.5339], ["O", 0.7389, 0.381, 0.8962], ["O", 0.0024, 0.4958, 0.7988], ["O", 0.7384, 0.7154, 0.7096], ["O", 0.1024, 0.7428, 0.7263], ["Sc", 0.8808, 0.1958, 0.803], ["O", 0.0409, 0.5007, 0.637], ["O", 0.3401, 0.6542, 0.7439], ["O", 0.5422, 0.4739, 0.6486], ["O", 0.5519, 0.0153, 0.9108], ["O", 0.2376, 0.964, 0.585], ["Ti", 0.5867, 0.4254, 0.7761], ["O", 0.5054, 0.8118, 0.5914]]}, "definitions": "The barrier for holes is the channel's valence edge less the insulator's, and that for electrons is the insulator's conduction edge less the channel's. By our own rule, the glass's valence edge passes over one filled level for every 20 anions, which in oxides usually puts it 0.2 to 0.7 eV under the highest, and with nitrogen can put it further. Its conduction edge passes over up to as many empty levels that are spread over fewer than ten atoms.", "run_times": ["r²SCAN and HSE06 on the channel's crystal in our DFT code (8 atoms): 52 s on 16 vCPUs (AMD EPYC).", "melt, quench and vibrations of the glass with PET-MAD, 6 runs (116 atoms): 2,890 to 3,212 s each on 4 vCPUs (AMD EPYC).", "r²SCAN relaxation of the glass in our DFT code, 6 runs (116 atoms): 188 to 432 s each on 16 vCPUs (AMD EPYC, Intel Xeon).", "levels of the glass in our DFT code, once with HSE06 and twice with dielectric-dependent PBE0, 6 runs (116 atoms): 326 to 582 s each on 16 vCPUs (AMD EPYC, Intel Xeon).", "melt and quench of the insulator on the channel with PET-MAD, 10 runs (245 atoms): 967 to 2,155 s each on 16 vCPUs (AMD EPYC).", "r²SCAN relaxation of the stack in our DFT code, 10 runs (245 atoms): 308 to 577 s each on 16 vCPUs (AMD EPYC, Intel Xeon)."]}